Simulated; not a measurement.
{"material": "amorphous Zr₀.₉Zn₀.₁O₁.₃₈N₀.₃₅ on Si", "family": "amorphous insulators on silicon, germanium and other cubic channels", "design": {"channel": "Si", "host": "Zr", "guest": "Zn", "share": 0.1, "nitrogen": 0.2}, "what": "one cell of amorphous Zr₀.₉Zn₀.₁O₁.₃₈N₀.₃₅", "formula": "Zn4Zr36N14O55", "method": "Quenched from the melt with the learned potential PET-MAD, which also gave the vibrations, and relaxed with its cell in r²SCAN (our DFT code). The gap with vibrations is from one snapshot, so its difference from the gap at rest is noisy. A gap is at Γ. It passes over one filled level for every 20 anions, and up to as many empty ones that are spread over fewer than ten atoms. The optical permittivity is from r²SCAN in VASP.", "check_against_measurements": {"summary": "This method failed its check, against internal photoemission from one group on 12 channels and photoemission from seven groups on silicon. Between channels, a change in the insulator's conduction edge over the channel's valence edge was 0.68 eV off (root mean square), where 0.5 was allowed and predicting no change gives 0.70. A change of insulator was 0.69 eV off for electrons, against 0.64, and 0.87 for holes, against 0.92. Without silica, both were about twice as far off as predicting no change. Against internal photoemission, the conduction edges of insulators other than silica lay 0.5 eV too low on silicon, on average, and 0.5 eV too high on germanium. Barriers for holes were 0.7 eV too high on average, and Al₂O₃'s and HfO₂'s on silicon 0.9 to 2.3 eV too high. Nine of the alloy channels weren't compared, SiGe among them. The channel's gap, which the barrier for electrons subtracts, is unchecked, as are the density, the permittivity and the bonds.", "properties": {}}, "caveats": ["By our own rule, a cell is partly crystallised if its cations' strongest Bragg peak is over half a perfect crystal's. Glassy ones have 0.15 to 0.4 of it, and some lie between.", "The hybrid's gaps of these glasses can miss those of real films by about 2 eV either way. Silica's is 9.9 eV against a measured 8.9 (Afanas'ev and Stesmans, 2000)."], "quench_ps": 13.8, "partly_crystallised": false, "density_g_cm3": 5.592, "optical_permittivity_zz": 5.407, "gap_ev": {"r2scan": 2.911, "hse06": 3.777, "dielectric_dependent_pbe0": 4.003, "dielectric_dependent_pbe0_with_vibrations": 3.838}, "cations": {"Zn": {"anions_around": 4.0, "median_bond_angstrom": 2.01}, "Zr": {"anions_around": 6.667, "median_bond_angstrom": 2.167}}, "largest_force_left_ev_angstrom": 0.043, "structure_from_learned_potential": {"lattice_angstrom": [[11.109, 0.0, 0.0], [0.0, 11.109, 0.0], [0.0, 0.0, 11.109]], "sites_fractional": [["O", 0.5879, 0.3136, 0.4962], ["O", 0.1018, 0.4742, 0.3659], ["O", 0.7613, 0.0094, 0.3851], ["O", 0.4201, 0.134, 0.4996], ["N", 0.7187, 0.0631, 0.1389], ["O", 0.2432, 0.9306, 0.4213], ["Zr", 0.3216, 0.2921, 0.1756], ["Zr", 0.5946, 0.2078, 0.1398], ["Zr", 0.8199, 0.2597, 0.9574], ["O", 0.8509, 0.0919, 0.9136], ["Zr", 0.6106, 0.1282, 0.4435], ["O", 0.5812, 0.9851, 0.8028], ["N", 0.0723, 0.7102, 0.3146], ["Zr", 0.4198, 0.042, 0.679], ["Zr", 0.1738, 0.5522, 0.2097], ["O", 0.7381, 0.823, 0.5247], ["Zr", 0.6697, 0.9054, 0.2166], ["Zr", 0.388, 0.3243, 0.4522], ["N", 0.3489, 0.8327, 0.9594], ["O", 0.2531, 0.5943, 0.0068], ["Zr", 0.4565, 0.5909, 0.3364], ["Zr", 0.8964, 0.6471, 0.2449], ["Zr", 0.2865, 0.0101, 0.0184], ["O", 0.9984, 0.3043, 0.8982], ["N", 0.9232, 0.2465, 0.4191], ["N", 0.5906, 0.8661, 0.0463], ["Zr", 0.049, 0.6217, 0.4886], ["O", 0.1354, 0.0879, 0.9264], ["O", 0.5993, 0.4699, 0.3134], ["N", 0.3885, 0.8517, 0.699], ["Zn", 0.6731, 0.5375, 0.8434], ["O", 0.8935, 0.6614, 0.6874], ["O", 0.3438, 0.4429, 0.2935], ["O", 0.5455, 0.7685, 0.2861], ["Zr", 0.9011, 0.8702, 0.4397], ["O", 0.704, 0.3463, 0.0805], ["Zr", 0.427, 0.5216, 0.9625], ["N", 0.1695, 0.3776, 0.1122], ["O", 0.4225, 0.1352, 0.0665], ["Zn", 0.1666, 0.4326, 0.9467], ["N", 0.9047, 0.9711, 0.6132], ["O", 0.5657, 0.9828, 0.5657], ["O", 0.8242, 0.4759, 0.264], ["Zr", 0.8746, 0.1254, 0.2753], ["Zr", 0.4473, 0.2459, 0.8972], ["Zr", 0.4598, 0.6332, 0.6323], ["Zn", 0.9055, 0.6152, 0.9751], ["O", 0.7895, 0.8786, 0.8148], ["O", 0.6268, 0.1757, 0.9489], ["O", 0.1411, 0.869, 0.078], ["Zr", 0.4348, 0.7779, 0.1239], ["N", 0.8725, 0.645, 0.4374], ["Zr", 0.7259, 0.9601, 0.6626], ["Zr", 0.9397, 0.4105, 0.7382], ["O", 0.7751, 0.6366, 0.0982], ["O", 0.7066, 0.2287, 0.3074], ["O", 0.2103, 0.1268, 0.1533], ["O", 0.2527, 0.3288, 0.5824], ["O", 0.3033, 0.6866, 0.2455], ["O", 0.0868, 0.5117, 0.812], ["O", 0.5525, 0.3975, 0.8462], ["O", 0.3625, 0.5647, 0.7738], ["Zr", 0.5522, 0.8294, 0.464], ["Zr", 0.7472, 0.6331, 0.5793], ["O", 0.4075, 0.4999, 0.5119], ["O", 0.6164, 0.5213, 0.6694], ["O", 0.833, 0.4926, 0.8792], ["O", 0.3328, 0.9319, 0.1976], ["O", 0.8205, 0.8146, 0.2637], ["Zr", 0.9595, 0.8219, 0.7403], ["O", 0.1459, 0.8255, 0.7705], ["Zr", 0.5067, 0.8197, 0.8494], ["Zr", 0.1516, 0.864, 0.2635], ["O", 0.0319, 0.2432, 0.6614], ["O", 0.8016, 0.4333, 0.5771], ["Zr", 0.1658, 0.7493, 0.942], ["O", 0.0458, 0.802, 0.549], ["O", 0.5291, 0.9866, 0.3387], ["O", 0.592, 0.6427, 0.4701], ["O", 0.0036, 0.9766, 0.3133], ["Zr", 0.0791, 0.2208, 0.0534], ["O", 0.9844, 0.7535, 0.9128], ["N", 0.4517, 0.3606, 0.0566], ["Zr", 0.7026, 0.0017, 0.952], ["N", 0.9217, 0.2175, 0.1268], ["Zr", 0.097, 0.3131, 0.4623], ["O", 0.5971, 0.7546, 0.675], ["O", 0.7192, 0.1486, 0.5992], ["O", 0.7914, 0.2971, 0.7727], ["O", 0.4698, 0.215, 0.2907], ["O", 0.2357, 0.0486, 0.6492], ["Zr", 0.3374, 0.0661, 0.3405], ["Zr", 0.2368, 0.835, 0.5987], ["Zr", 0.1732, 0.1748, 0.7697], ["Zr", 0.768, 0.3779, 0.401], ["O", 0.0251, 0.5969, 0.1112], ["Zn", 0.9062, 0.1433, 0.5728], ["N", 0.2696, 0.3255, 0.8359], ["O", 0.5521, 0.6469, 0.8917], ["O", 0.052, 0.4608, 0.5899], ["O", 0.3518, 0.0859, 0.8506], ["O", 0.3944, 0.7431, 0.4855], ["Zr", 0.6592, 0.5079, 0.1473], ["Zr", 0.6383, 0.328, 0.6798], ["O", 0.2142, 0.6435, 0.5987], ["N", 0.2388, 0.231, 0.3665], ["Zr", 0.2244, 0.4746, 0.6945], ["N", 0.4944, 0.5983, 0.1243], ["O", 0.5009, 0.2122, 0.7148]]}, "structure_after_r2scan": {"lattice_angstrom": [[11.115, 0.327, -0.029], [0.327, 11.185, 0.048], [-0.029, 0.048, 11.049]], "sites_fractional": [["O", 0.5847, 0.3123, 0.4952], ["O", 0.1007, 0.4766, 0.3679], ["O", 0.76, 0.0103, 0.3845], ["O", 0.4169, 0.1381, 0.4974], ["N", 0.7137, 0.0601, 0.1377], ["O", 0.2444, 0.9353, 0.4226], ["Zr", 0.3202, 0.2936, 0.1768], ["Zr", 0.5951, 0.2148, 0.1379], ["Zr", 0.8194, 0.2475, 0.9517], ["O", 0.8466, 0.0811, 0.9049], ["Zr", 0.6077, 0.1273, 0.4399], ["O", 0.5781, 0.9838, 0.8035], ["N", 0.0757, 0.709, 0.3136], ["Zr", 0.4135, 0.0479, 0.6764], ["Zr", 0.1769, 0.5567, 0.2161], ["O", 0.7351, 0.8257, 0.528], ["Zr", 0.6647, 0.9072, 0.22], ["Zr", 0.3861, 0.3278, 0.4506], ["N", 0.352, 0.8344, 0.9581], ["O", 0.2517, 0.5945, 0.0065], ["Zr", 0.4608, 0.5915, 0.336], ["Zr", 0.8982, 0.6468, 0.2456], ["Zr", 0.2949, 0.0134, 0.0223], ["O", 0.9987, 0.2911, 0.8958], ["N", 0.925, 0.2408, 0.4164], ["N", 0.5914, 0.8656, 0.046], ["Zr", 0.0524, 0.6228, 0.4928], ["O", 0.139, 0.0885, 0.9389], ["O", 0.6008, 0.4642, 0.3095], ["N", 0.3871, 0.8603, 0.6949], ["Zn", 0.6707, 0.5269, 0.8411], ["O", 0.8995, 0.658, 0.6841], ["O", 0.3426, 0.4471, 0.2904], ["O", 0.5457, 0.7692, 0.2887], ["Zr", 0.8983, 0.866, 0.4377], ["O", 0.7044, 0.348, 0.0742], ["Zr", 0.4284, 0.5222, 0.9631], ["N", 0.164, 0.3785, 0.1163], ["O", 0.4236, 0.1389, 0.0658], ["Zn", 0.1633, 0.4391, 0.9538], ["N", 0.9035, 0.9694, 0.614], ["O", 0.5652, 0.9855, 0.5672], ["O", 0.8242, 0.4796, 0.2733], ["Zr", 0.8752, 0.1199, 0.2763], ["Zr", 0.4419, 0.2461, 0.8956], ["Zr", 0.4613, 0.6214, 0.6333], ["Zn", 0.9089, 0.616, 0.9718], ["O", 0.788, 0.8716, 0.8123], ["O", 0.6267, 0.1767, 0.9459], ["O", 0.1433, 0.8711, 0.0825], ["Zr", 0.4427, 0.7776, 0.1226], ["N", 0.8775, 0.6582, 0.4381], ["Zr", 0.7267, 0.9651, 0.6624], ["Zr", 0.9367, 0.4134, 0.736], ["O", 0.7789, 0.6367, 0.0977], ["O", 0.7066, 0.2279, 0.3051], ["O", 0.2169, 0.1285, 0.1631], ["O", 0.2557, 0.3392, 0.579], ["O", 0.3043, 0.6917, 0.2454], ["O", 0.0787, 0.5068, 0.8146], ["O", 0.5456, 0.395, 0.8441], ["O", 0.3607, 0.5607, 0.7749], ["Zr", 0.5454, 0.8278, 0.4733], ["Zr", 0.7499, 0.6337, 0.5774], ["O", 0.4164, 0.5003, 0.5059], ["O", 0.6208, 0.5138, 0.6676], ["O", 0.835, 0.4973, 0.8771], ["O", 0.3381, 0.9307, 0.198], ["O", 0.8217, 0.8169, 0.2588], ["Zr", 0.9604, 0.8161, 0.7392], ["O", 0.1458, 0.8296, 0.7698], ["Zr", 0.5087, 0.8195, 0.8442], ["Zr", 0.1581, 0.858, 0.2662], ["O", 0.0303, 0.2479, 0.6579], ["O", 0.8109, 0.4389, 0.5679], ["Zr", 0.1715, 0.7582, 0.9442], ["O", 0.0475, 0.8028, 0.5474], ["O", 0.5261, 0.9852, 0.3436], ["O", 0.5987, 0.6402, 0.4662], ["O", 0.0022, 0.9713, 0.3158], ["Zr", 0.0784, 0.2249, 0.0608], ["O", 0.9915, 0.7499, 0.9132], ["N", 0.4466, 0.3596, 0.0542], ["Zr", 0.6991, 0.9985, 0.9518], ["N", 0.9183, 0.2089, 0.1237], ["Zr", 0.0953, 0.3153, 0.4634], ["O", 0.5916, 0.7454, 0.67], ["O", 0.7156, 0.1502, 0.6001], ["O", 0.79, 0.3037, 0.771], ["O", 0.4718, 0.2143, 0.2902], ["O", 0.2301, 0.0617, 0.6501], ["Zr", 0.3329, 0.0673, 0.3397], ["Zr", 0.2367, 0.8341, 0.5977], ["Zr", 0.1657, 0.1775, 0.7796], ["Zr", 0.7648, 0.3735, 0.402], ["O", 0.0251, 0.5943, 0.1142], ["Zn", 0.9109, 0.1399, 0.5727], ["N", 0.2624, 0.325, 0.8357], ["O", 0.5495, 0.6443, 0.8882], ["O", 0.0541, 0.4639, 0.5925], ["O", 0.3505, 0.0887, 0.8512], ["O", 0.3934, 0.7379, 0.4878], ["Zr", 0.6714, 0.5091, 0.1476], ["Zr", 0.6319, 0.3199, 0.6802], ["O", 0.2165, 0.6431, 0.6025], ["N", 0.2384, 0.2391, 0.365], ["Zr", 0.2213, 0.4738, 0.701], ["N", 0.4993, 0.5959, 0.1239], ["O", 0.4954, 0.2129, 0.7138]]}, "run_times": ["r²SCAN and HSE06 on the channel's crystal in our DFT code (8 atoms): 26 s on 16 vCPUs (Intel Xeon).", "melt, quench and vibrations of the glass with PET-MAD, 6 runs (109 atoms): 1,376 to 2,894 s each on 4 vCPUs (AMD EPYC, Intel Xeon).", "r²SCAN relaxation of the glass in our DFT code, 6 runs (109 atoms): 301 to 935 s each on 16 vCPUs (Intel Xeon).", "levels of the glass in our DFT code, once with HSE06 and twice with dielectric-dependent PBE0, 6 runs (109 atoms): 356 to 609 s each on 16 vCPUs (AMD EPYC, Intel Xeon).", "melt and quench of the insulator on the channel with PET-MAD, 10 runs (217 atoms): 584 to 1,209 s each on 16 vCPUs (AMD EPYC, Intel Xeon).", "r²SCAN relaxation of the stack in our DFT code, 10 runs (217 atoms): 123 to 539 s each on 16 vCPUs (Intel Xeon)."]}